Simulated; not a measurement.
{"formula": "K2SrOsO5", "space_group": "Immm", "property": "Bader charges", "method": {"name": "r²SCAN, with Bader's analysis of the density", "program": "our DFT code", "known_error": "In our tests on over 100 crystals, our DFT code's and VASP's mean charges of an element differed by 0.01 e in the median, and by about 0.3 e at most, in perchlorates, where our DFT code's match a calculation with all the electrons."}, "notes": ["Sites are numbered by element in the order of the structure's list, and are given only where an element's atoms differ by 0.05 e or more.", "A Bader charge is not an oxidation state: in a salt it's usually smaller, and in an alloy it also counts how the atoms share the space.", "Our own script averages the atoms' charges, and gives any maximum of the density on a bond between two like atoms of a non-metal or metalloid to those atoms.", "The values leave out spin–orbit coupling.", "The remaining notes are on the crystal's structure and ground state.", "The ground state's two gaps alone don't show whether spin–orbit coupling has inverted the bands.", "The magnetic orders were compared without spin–orbit coupling, which is strong on Os, and can change which is lowest.", "r²SCAN can choose the wrong magnetic order, or give one to a crystal that really has none."], "caution": "The crystal's structure or ground state is in some doubt; see the notes after the results.", "values": {"mean_charges_e": {"K": 0.83, "Sr": 1.65, "Os": 2.55, "O": -1.17}, "charges_of_unlike_sites_e": {"O1": -1.12, "O2": -1.19}, "mean_basin_volumes_Å3": {"K": 18.9, "Sr": 17.8, "Os": 9.7, "O": 14.4}}, "structure": {"cell": {"a": 3.82, "b": 5.685, "c": 12.626}, "sites": [["K", "4i", 0, 0, 0.2816], ["Sr", "2b", 0, 0.5, 0.5], ["Os", "2d", 0.5, 0, 0.5], ["O", "2c", 0.5, 0.5, 0], ["O", "8l", 0, 0.2587, 0.1054]], "relaxed_in": "r²SCAN", "starting_structure": "a calculated one from the Alexandria database"}, "ground_state": {"method": "r²SCAN", "program": "our DFT code", "energy_above_hull_meV_per_atom": 34, "magnetic_order": "antiferromagnetic"}, "notes_on_the_results": {"notes": ["The remaining notes are on the crystal's structure and ground state.", "Without a U, the gap in r²SCAN of a compound with moments on an open d shell can be several times too narrow."]}, "run_times": {"this_property": ["Our DFT code, r²SCAN single point with Bader charges (18 atoms, 135 k-points, spin-polarised): 21 s on 16 vCPUs (Intel Xeon)."]}}